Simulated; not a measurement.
{"formula": "PuNbO4", "space_group": "C2/c", "property": "relaxed structure and formation energy", "method": {"name": "r²SCAN", "program": "dft", "known_error": "On compounds of Pa to Cm in our tests, with or without rVV10, it missed over 50 measured formation enthalpies by 0.07 to 0.08 eV per atom and 147 volumes by 2.2% on average."}, "notes": ["A learned potential took the relaxation's first steps, and DFT finished it. No distortion of lower symmetry was looked for, except any that an order of spins or orbitals brings, so the crystal may be unstable against one.", "The values with spin–orbit coupling rest on a further run, with no atom moved and the spins started along c. All the others leave it out. With Pa to Cm we haven't tested the coupling's effect on the formation energy against measurement, and it can differ much between functionals and between programs.", "The hull is built from a list of measured and predicted phases of these elements, in the same method. Most of those were relaxed by a learned potential and then loosely by DFT, which in a few left the potential's cell as it was.", "In our tests the cohesive energies of 22 transition metals missed by 0.4 eV per atom on average, and a compound carries its elements' errors in proportion.", "In our tests the cohesive energies of Th to Cm missed by up to 1 eV per atom.", "The density takes Pu's mass number as 244.", "A label such as O1 counts that element's sites, in the structure's order.", "A partly filled 5f shell has several states in r²SCAN, and a calculation can end in one that is up to 0.1 eV per atom above the lowest, with another gap and another ranking of the magnetic orders.", "The moments on plutonium are the spins alone, without the orbital moment, which opposes the spin and is usually as large or larger. The real moments on plutonium, and their order, may be quite different, or they may vanish. With five 5f electrons plutonium's real moment is about 1 μB at most, and with six it is zero, so a larger spin here doesn't mean a larger real moment.", "Plutonium has no stable isotope, so this crystal is radioactive.", "With spin–orbit coupling a gap in r²SCAN is usually too narrow, so it needn't be nearer the real one than the gap without.", "r²SCAN can choose the wrong magnetic order, or give one to a crystal that really has none."], "structure": {"cell": {"a": 7.212, "b": 11.241, "c": 5.146, "beta": 130.91}, "sites": [["Pu", "4e", 0, 0.1311, 0.25], ["Nb", "4e", 0, 0.6029, 0.25], ["O", "8f", 0.151, 0.2913, 0.6598], ["O", "8f", 0.2374, 0.4692, 0.1975]], "relaxed_in": "r²SCAN", "before_relaxation": {"source": "a calculated one, made by putting other elements into a structure from the Materials Project or the Crystallography Open Database and relaxing it with the learned potential PET-OMat", "space_group": "C2/c", "cell": {"a": 7.282, "b": 11.277, "c": 5.233, "beta": 131.52}, "sites": [["Pu", "4e", 0, 0.13, 0.25], ["Nb", "4e", 0, 0.6051, 0.25], ["O", "8f", 0.1537, 0.2898, 0.6579], ["O", "8f", 0.244, 0.4698, 0.1975]]}}, "values": {"formation_energy_eV_per_atom": -3.267, "energy_above_hull_meV_per_atom": 0, "cohesive_energy_eV_per_atom": 6.77, "band_gap_eV": 0.73, "gap_is_direct": false, "least_direct_gap_eV": 0.76, "density_g_per_cm3": 8.45, "volume_Å3_per_atom": 13.14, "magnetic_order": "antiferromagnetic", "kind_of_order_is_decided_in_this_method": true, "net_moment_μB_per_formula_unit": 0.0, "formation_energy_with_spin_orbit_eV_per_atom": -3.254, "band_gap_with_spin_orbit_eV": 0.58, "dimensions_of_bonding": 3, "is_polar": false, "nearest_neighbours_Å": {"Nb–O": 1.87, "Pu–O": 2.4}, "neighbours": {"Pu": "8 O at 2.40 to 2.51 Å", "Nb": "6 O (2 at 1.87, 2 at 1.93 and 2 at 2.42 Å) [2 more O at 3.17 Å]", "O1": "1 Nb at 1.87 Å and 2 Pu at 2.40 and 2.42 Å", "O2": "2 Nb at 1.93 and 2.42 Å and 2 Pu at 2.43 and 2.51 Å"}, "shortest_distances_of_other_pairs_Å": {"Nb–Nb": 3.46, "Pu–Nb": 3.62, "Pu–Pu": 3.82}, "lowest_mixture_of_other_formulas": [{"formula": "NbO2", "space_group": "I4_1/a", "share_of_atoms": 0.5, "formation_energy_eV_per_atom": -2.793, "structure_is_from": "the Materials Project"}, {"formula": "PuO2", "space_group": "Fm-3m", "share_of_atoms": 0.5, "formation_energy_eV_per_atom": -3.581, "structure_is_from": "the Materials Project"}], "energy_above_that_mixture_meV_per_atom": -81}, "measured": ["Measured: density 8.29 g/cm³ (monoclinic)."], "notes_on_the_results": {"notes": ["Through its 8 O, Pu shares edges with 4 Pu and 4 Nb, and corners with 4 Nb. Through its 6 O, Nb shares edges with 4 Pu and 2 Nb, and corners with 4 Pu.", "The formation energy is relative to distorted δ-Pu (not its usual form, antiferromagnetic in r²SCAN, unlike the real metal), bcc Nb and O₂ molecules.", "Another structure of this formula, one built by analogy in space group I4_1/a, lies 5 meV per atom above the crystal, which counts as a tie, and its volume is about 2% larger.", "The relaxed crystal is itself among the listed phases, one built by analogy.", "The band gap is indirect, from Γ to a point near k = (0.12, 0.01, 0.1). At their nearest, the two edges' k-points lie 0.28 Å⁻¹ apart. The least direct gap lies at a point near k = (0.1, 0, 0.07). r²SCAN puts the filled 5f levels of plutonium too high and the empty ones too low, so the real gap may be much wider than r²SCAN's, as it was by 1.5 to 2 eV in our tests of three dioxides. Here k is in the reciprocal axes of the conventional cell.", "Spin–orbit coupling changes the gap by at most a third, and on average narrows the direct gaps by under a third of the least one, so the bands are taken not to be inverted by it."]}, "run_times": {"relaxation_and_ground_state": ["r²SCAN single point, 6 runs (12 atoms, spin-polarised): from 27 s (60 k-points) to 9.1 min (245 k-points) on 4 vCPUs, summing to 17 min.", "r²SCAN single point, 8 runs (24 atoms, 64 k-points, spin-polarised, light settings): 26 to 91 s each on 16 vCPUs, summing to 7.7 min.", "r²SCAN relaxation (12 atoms, 128 k-points, spin-polarised, 7 steps): 23 s on one H100 GPU.", "r²SCAN single point with band energies, 2 runs (12 atoms, 245 k-points, spin-polarised): 46 s (bands at 34 k-points) and 75 s (bands at 223 k-points) on 16 vCPUs (AMD EPYC).", "r²SCAN single point with band energies, 2 runs (12 atoms, spin-polarised): 55 s (75 k-points, bands at 14 k-points) and 4.3 min (245 k-points, bands at 23 k-points) on 4 vCPUs.", "r²SCAN+SOC single point with band energies, 2 runs (12 atoms, 75 k-points): 4.7 min (bands at 14 k-points) and 9.2 min (with a search for the band edges over many further k-points) on 4 vCPUs (AMD EPYC 9R45).", "Together these used 5.0 vCPU-hours and 23 s of an H100."]}}